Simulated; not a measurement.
{"material": "amorphous Si₅₃La₃₀Hf₁₇ oxide", "nominal_atomic_percent": {"Hf": 5.96, "La": 10.53, "O": 64.91, "Si": 18.6}, "how_its_cells_were_made": "The learned potential PET-MAD-S 1.6 cooled 6 melts of about 98 atoms (starting temperature 3600 to 4200 K) at 78 to 93 K/ps, with its pressure corrected to DFT's, to 45% of their starting temperature, and then to 300 K in a few ps. VASP, in r²SCAN+rVV10 without spin, then relaxed each glass's atoms and volume at 0 K. Springs kept the hot anions from pairing. So fast a quench leaves more disorder than a real glass has, and the composition may really crystallise or unmix.", "cell": "Number 1 of 6. One cell's values scatter about the glass's.", "atoms_in_the_cell": {"Hf": 6, "La": 10, "O": 63, "Si": 18}, "structure": {"method": "A learned potential's quench, last relaxed in r²SCAN+rVV10 by our DFT code.", "cubic_cell_side_angstrom": 11.105, "positions_angstrom": {"Hf": [[3.79, 4.44, 2.42], [8.94, 7.95, 2.73], [0.45, 8.61, 0.63], [0.84, 3.04, 8.65], [9.7, 7.2, 6.39], [6.65, 7.58, 7.18]], "La": [[3.0, 7.55, 4.01], [2.46, 7.41, 8.56], [6.59, 2.81, 0.56], [3.93, 2.26, 6.35], [8.26, 1.27, 3.91], [9.56, 0.8, 10.65], [7.33, 3.98, 7.63], [2.53, 0.18, 9.43], [0.07, 3.92, 1.44], [8.21, 7.27, 10.56]], "O": [[1.91, 5.07, 5.59], [1.65, 5.1, 3.02], [1.7, 7.1, 11.02], [0.88, 0.02, 3.35], [6.25, 6.3, 10.97], [8.04, 6.14, 2.31], [6.09, 1.91, 7.39], [4.35, 2.62, 1.64], [5.59, 10.05, 2.38], [8.51, 5.13, 9.49], [5.54, 7.0, 5.64], [0.54, 1.46, 9.81], [7.44, 1.73, 9.69], [5.42, 9.42, 7.11], [9.83, 9.45, 10.44], [1.8, 1.87, 1.68], [9.71, 3.01, 8.61], [3.8, 5.98, 10.09], [6.87, 5.06, 4.44], [5.71, 4.0, 9.74], [8.88, 2.97, 5.67], [5.74, 6.2, 8.34], [10.47, 4.99, 6.37], [4.23, 5.48, 4.12], [7.58, 0.47, 1.43], [3.17, 8.32, 6.47], [3.6, 0.46, 2.94], [5.25, 4.31, 6.29], [9.58, 7.31, 4.47], [5.87, 0.86, 4.31], [1.12, 8.76, 4.68], [3.64, 6.43, 1.71], [10.14, 7.25, 1.06], [1.8, 8.77, 2.22], [0.66, 7.08, 6.8], [7.82, 11.04, 7.9], [3.63, 0.55, 0.23], [0.67, 10.74, 0.69], [6.67, 8.62, 9.06], [2.67, 2.29, 8.31], [7.97, 3.42, 2.64], [8.0, 9.76, 3.38], [7.65, 8.82, 1.13], [4.32, 9.77, 4.67], [2.44, 4.5, 0.68], [8.36, 8.82, 6.59], [3.41, 11.06, 6.88], [5.8, 4.63, 2.08], [10.38, 1.59, 1.83], [5.53, 0.01, 9.17], [1.53, 5.02, 8.15], [10.51, 9.24, 2.49], [0.98, 9.09, 9.43], [10.24, 10.22, 7.86], [9.09, 3.22, 0.14], [3.93, 9.1, 9.29], [2.9, 3.15, 4.1], [0.44, 2.68, 6.7], [9.88, 7.69, 8.54], [9.22, 0.09, 5.59], [0.1, 3.49, 4.32], [0.01, 4.35, 10.24], [8.05, 6.21, 6.85]], "Si": [[0.64, 0.72, 1.9], [7.18, 10.09, 2.0], [8.9, 10.38, 6.88], [0.78, 9.5, 3.34], [3.39, 1.33, 1.58], [5.47, 5.44, 5.16], [2.86, 6.05, 0.35], [10.4, 3.38, 5.79], [7.23, 4.86, 2.86], [3.97, 9.69, 6.29], [4.92, 10.9, 3.6], [1.64, 4.12, 4.3], [5.41, 5.59, 9.83], [9.55, 3.99, 9.89], [0.9, 5.5, 6.77], [6.71, 0.93, 8.5], [5.38, 9.55, 8.82], [10.5, 9.09, 8.99]]}}, "density": {"method": "The volume that VASP's r²SCAN+rVV10 gave after the learned potential's quench.", "known_error": "It was 4% from the measured density (root mean square) in 45 oxide glasses and dense films.", "g_per_cm3": 4.82}, "thermal_conductivity": {"method": "Calculated by the harmonic theory of Allen and Feldman, in r²SCAN+rVV10 without spin, by our plane-wave PAW DFT code. That relaxed the cell's atoms again at its volume, to 0.003 eV/Å, and found its force constants by perturbation theory, at 500 eV and Γ. They were interpolated to 4×4×4 wavevectors, with the long-ranged forces of the Born charges. A mode's diffusivity sums its couplings to the others by the heat flux, and we gave that sum's delta function a Gaussian's standard deviation of 1.3 meV, which is four spacings of the lower half of the modes. The modes have Bose–Einstein statistics, and the structure is frozen at every temperature. Anharmonicity, the long free paths of sound waves, any electrons' heat and a film's interfaces are left out.", "known_error": "It usually reads low, and it failed its check on films. For about 55 bulk oxide glasses at room temperature, it gave a median 0.8 of the measured value, and 0.65 to 1.1 for eight in ten. About a quarter of those were measured as diffusivities, which we multiplied by our own heat capacities. For 19 oxide and nitride films the median was 0.8 too, but that range was 0.5 to 1.6, and it predicted the changes between one laboratory's films no better than assuming none. In–Zn and In–Ga–Zn oxides read 0.45 to 0.75, and no oxide of Hf or Zr could be checked. Other temperatures are nearly unchecked, and the cold values can be much lower still, as Si₃N₄'s was at 100 K.", "cautions": ["Some of these results are doubtful; see the notes after them."], "at_300_k_w_per_m_k": 0.603, "along_x_y_and_z_at_300_k_w_per_m_k": [0.582, 0.6, 0.628], "by_temperature_w_per_m_k": {"100 K": 0.354, "150 K": 0.453, "200 K": 0.52, "250 K": 0.568, "300 K": 0.603, "400 K": 0.652, "500 K": 0.682, "600 K": 0.701}, "notes_on_the_results": {"cautions": ["In this cell, some interpolated modes away from Γ are imaginary, and are left out."]}}, "dielectric_response": {"method": "Perturbation theory in r²SCAN+rVV10 by our DFT code, on a shifted 2×2×2 mesh, with the ions' part from the harmonic modes at Γ. One soft mode can dominate that part in a cell.", "known_error": "These weren't themselves checked against measurements. In 356 oxide cells both constants were a median 2% above those of a method in VASP, whose static constant erred by about 25% against measured oxides. That one was 1.6 to 1.8 times too high for five of nine films with much La or Zr, and only 0.4 to 0.6 of the four highest measured constants, those of Nb₂O₅, SrTa₂O₆, LaLuO₃ and a bismuth borate.", "electronic_dielectric_constant": 3.12, "static_dielectric_constant": 12.2, "mean_born_charges_e": {"Hf": 4.54, "La": 4.06, "O": -1.98, "Si": 3.17}}, "run_times": ["r²SCAN+rVV10 relaxation, perturbation theory with a field and Allen–Feldman sums in our DFT code (97 atoms): 525 s on 16 vCPUs (AMD EPYC)."]}